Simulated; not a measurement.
{"material": "amorphous B₀.₆Ba₀.₄O₁.₁₁N₀.₁₂ on Si", "family": "amorphous insulators on silicon, germanium and other cubic channels", "design": {"channel": "Si", "host": "B", "guest": "Ba", "share": 0.4, "nitrogen": 0.1}, "what": "one periodic stack of amorphous B₀.₆Ba₀.₄O₁.₁₁N₀.₁₂ and Si(001), with two interfaces", "formula": "Ba23B35N9O78Si88", "method": "A stack is periodic, with two abrupt interfaces on Si(001), and has no native oxide, interlayer, hydrogen or fixed charge. The insulator has just enough extra anions to take the electrons of the faces' cut bonds. The insulator was melted and quenched between the faces by the learned potential PET-MAD, with every mass set to 25 u, under restraints that keep the channel whole, its back bonds free of anions, the anions apart and the film unpolarised. Then r²SCAN relaxed it for up to about eight steps at one k-point, with the channel's inner planes held, and lined up the two sides by the potentials at their atoms. The insulator's edges are medians over 6 cells of the glass alone, which PET-MAD quenched and r²SCAN relaxed. They are from PBE0 with 1/ε∞ of exact exchange, in one snapshot of PET-MAD's zero-point and 300 K vibrations. The channel's edges are HSE06's at r²SCAN's lattice, with the valence edge raised as spin–orbit coupling raises r²SCAN's. The code is our DFT code, but for the channel's lattice and spin–orbit shift and the glass's ε∞, which are VASP's.", "check_against_measurements": {"summary": "This method failed its check, against internal photoemission from one group on 12 channels and photoemission from seven groups on silicon. Between channels, a change in the insulator's conduction edge over the channel's valence edge was 0.68 eV off (root mean square), where 0.5 was allowed and predicting no change gives 0.70. A change of insulator was 0.69 eV off for electrons, against 0.64, and 0.87 for holes, against 0.92. Without silica, both were about twice as far off as predicting no change. Against internal photoemission, the conduction edges of insulators other than silica lay 0.5 eV too low on silicon, on average, and 0.5 eV too high on germanium. Barriers for holes were 0.7 eV too high on average, and Al₂O₃'s and HfO₂'s on silicon 0.9 to 2.3 eV too high. Nine of the alloy channels weren't compared, SiGe among them. The channel's gap, which the barrier for electrons subtracts, is unchecked, as are the density, the permittivity and the bonds.", "properties": {}}, "caveats": ["The potential feels no long-range field, and it sets where the ions near the interface end up, and so the interface's dipole. Melting eight pairs again in r²SCAN moved their mean barriers by up to 0.7 eV, and the standard errors leave that out.", "A stack has a gap if r²SCAN gives it over 0.3 eV at its one k-point. The others are averaged in, and the mean is unsound if they are the majority.", "By our own rule, a cell is partly crystallised if its cations' strongest Bragg peak is over half a perfect crystal's. Glassy ones have 0.15 to 0.4 of it, and some lie between.", "The hybrid's gaps of these glasses can miss those of real films by about 2 eV either way. Silica's is 9.9 eV against a measured 8.9 (Afanas'ev and Stesmans, 2000)."], "this_stack": {"electron_barrier_ev": 1.807, "hole_barrier_ev": 3.589, "r2scan_gap_at_one_k_point_ev": 1.166}, "mean_of_all_stacks": {"electron_barrier_ev": 1.797, "hole_barrier_ev": 3.6, "percent_with_a_gap": 90.0}, "partly_crystallised": false, "strongest_bragg_peak_of_the_cations": 0.127, "mean_atom_of_the_channel_faces": {"bonds_to_insulator_anions": 2.0, "bonds_to_insulator_cations": 0.062, "bonds_along_the_face": 0.0, "share_with_under_four_bonds": 0.0}, "largest_force_left_ev_angstrom": 0.247, "quench_ps": 13.8, "structure_from_learned_potential": {"lattice_angstrom": [[10.88, 0.0, 0.0], [0.0, 10.88, 0.0], [0.0, 0.0, 37.964]], "sites_fractional": [["Si", 0.9607, 0.9689, 0.3675], ["Si", 0.2746, 0.2833, 0.3623], ["Si", 0.0123, 0.5193, 0.361], ["Si", 0.2242, 0.7245, 0.3587], ["Si", 0.5253, 0.0262, 0.3563], ["Si", 0.7359, 0.2318, 0.3583], ["Si", 0.4816, 0.4937, 0.3561], ["Si", 0.7615, 0.758, 0.3541], ["Si", 0.1226, 0.3754, 0.3253], ["Si", 0.3704, 0.1304, 0.3249], ["Si", 0.115, 0.8766, 0.327], ["Si", 0.3663, 0.6259, 0.3207], ["Si", 0.6276, 0.3774, 0.3237], ["Si", 0.8748, 0.1154, 0.3251], ["Si", 0.6215, 0.8749, 0.3215], ["Si", 0.8802, 0.6232, 0.3208], ["Si", 0.9995, 0.2461, 0.2891], ["Si", 0.2457, 0.999, 0.2895], ["Si", 0.0022, 0.7538, 0.2867], ["Si", 0.2453, 0.4953, 0.2863], ["Si", 0.4999, 0.2515, 0.2876], ["Si", 0.7504, 0.9996, 0.2865], ["Si", 0.4963, 0.7495, 0.2864], ["Si", 0.7507, 0.4993, 0.2867], ["Si", 0.125, 0.125, 0.2508], ["Si", 0.375, 0.375, 0.2508], ["Si", 0.125, 0.625, 0.2508], ["Si", 0.375, 0.875, 0.2508], ["Si", 0.625, 0.125, 0.2508], ["Si", 0.875, 0.375, 0.2508], ["Si", 0.625, 0.625, 0.2508], ["Si", 0.875, 0.875, 0.2508], ["Si", 0.0, 0.0, 0.2149], ["Si", 0.25, 0.25, 0.2149], ["Si", 0.0, 0.5, 0.2149], ["Si", 0.25, 0.75, 0.2149], ["Si", 0.5, 0.0, 0.2149], ["Si", 0.75, 0.25, 0.2149], ["Si", 0.5, 0.5, 0.2149], ["Si", 0.75, 0.75, 0.2149], ["Si", 0.125, 0.375, 0.1791], ["Si", 0.375, 0.125, 0.1791], ["Si", 0.125, 0.875, 0.1791], ["Si", 0.375, 0.625, 0.1791], ["Si", 0.625, 0.375, 0.1791], ["Si", 0.875, 0.125, 0.1791], ["Si", 0.625, 0.875, 0.1791], ["Si", 0.875, 0.625, 0.1791], ["Si", 0.0, 0.25, 0.1433], ["Si", 0.25, 0.0, 0.1433], ["Si", 0.0, 0.75, 0.1433], ["Si", 0.25, 0.5, 0.1433], ["Si", 0.5, 0.25, 0.1433], ["Si", 0.75, 0.0, 0.1433], ["Si", 0.5, 0.75, 0.1433], ["Si", 0.75, 0.5, 0.1433], ["Si", 0.125, 0.125, 0.1075], ["Si", 0.375, 0.375, 0.1075], ["Si", 0.125, 0.625, 0.1075], ["Si", 0.375, 0.875, 0.1075], ["Si", 0.625, 0.125, 0.1075], ["Si", 0.875, 0.375, 0.1075], ["Si", 0.625, 0.625, 0.1075], ["Si", 0.875, 0.875, 0.1075], ["Si", 0.0001, 0.0023, 0.0723], ["Si", 0.2518, 0.2478, 0.0719], ["Si", 0.9999, 0.5034, 0.0716], ["Si", 0.2519, 0.7472, 0.0719], ["Si", 0.5064, 0.0003, 0.0702], ["Si", 0.7479, 0.2472, 0.071], ["Si", 0.5026, 0.5029, 0.0706], ["Si", 0.749, 0.7476, 0.0697], ["Si", 0.1293, 0.3788, 0.0376], ["Si", 0.3845, 0.1334, 0.0352], ["Si", 0.1294, 0.8784, 0.0382], ["Si", 0.3785, 0.6302, 0.0341], ["Si", 0.6274, 0.3761, 0.0347], ["Si", 0.8719, 0.1181, 0.0352], ["Si", 0.633, 0.8776, 0.032], ["Si", 0.8774, 0.6231, 0.0332], ["Si", 0.9865, 0.2658, 0.0053], ["Si", 0.2733, 0.9862, 0.0038], ["Si", 0.9932, 0.771, 0.0022], ["Si", 0.2702, 0.483, 0.0007], ["Si", 0.4836, 0.28, 0.9965], ["Si", 0.7827, 0.9747, 0.9932], ["Si", 0.4793, 0.7789, 0.9978], ["Si", 0.7787, 0.4686, 0.9986], ["N", 0.0017, 0.0156, 0.4076], ["B", 0.6691, 0.5846, 0.5198], ["B", 0.5898, 0.1736, 0.8417], ["O", 0.6679, 0.6509, 0.8058], ["B", 0.5909, 0.0807, 0.4093], ["O", 0.7125, 0.2999, 0.7439], ["O", 0.4661, 0.5263, 0.736], ["O", 0.269, 0.1791, 0.6102], ["O", 0.8672, 0.374, 0.7046], ["O", 0.3826, 0.3884, 0.3689], ["O", 0.8314, 0.7306, 0.8451], ["O", 0.5809, 0.1841, 0.5355], ["O", 0.0221, 0.612, 0.8557], ["Ba", 0.1361, 0.6292, 0.7902], ["B", 0.9731, 0.1557, 0.7728], ["N", 0.6778, 0.5532, 0.6272], ["Ba", 0.7655, 0.966, 0.8405], ["O", 0.3689, 0.3625, 0.452], ["Ba", 0.9976, 0.2444, 0.443], ["Ba", 0.7668, 0.2414, 0.9218], ["Ba", 0.8678, 0.6515, 0.4441], ["O", 0.3723, 0.3014, 0.8869], ["B", 0.1801, 0.2476, 0.6183], ["O", 0.8171, 0.6687, 0.9336], ["O", 0.7713, 0.4315, 0.4376], ["O", 0.3027, 0.7966, 0.788], ["O", 0.7355, 0.0276, 0.957], ["O", 0.0781, 0.579, 0.6669], ["B", 0.5329, 0.7111, 0.924], ["O", 0.0955, 0.3197, 0.6282], ["B", 0.0534, 0.9776, 0.8135], ["O", 0.9048, 0.8849, 0.4571], ["O", 0.8593, 0.855, 0.3718], ["O", 0.1721, 0.6685, 0.9158], ["N", 0.9291, 0.2489, 0.7559], ["O", 0.0673, 0.6005, 0.4893], ["O", 0.9179, 0.0734, 0.8808], ["B", 0.8322, 0.3074, 0.7337], ["Ba", 0.7401, 0.9124, 0.6063], ["B", 0.5957, 0.0791, 0.5554], ["Ba", 0.6058, 0.0694, 0.7453], ["B", 0.4621, 0.2097, 0.6713], ["O", 0.2732, 0.8317, 0.475], ["Ba", 0.3364, 0.6406, 0.4478], ["O", 0.4904, 0.4799, 0.8669], ["O", 0.0752, 0.7186, 0.9692], ["B", 0.7914, 0.6995, 0.8059], ["O", 0.4694, 0.6572, 0.8304], ["O", 0.8827, 0.3605, 0.9879], ["O", 0.0577, 0.0368, 0.4681], ["O", 0.6112, 0.1167, 0.873], ["O", 0.6798, 0.9376, 0.6754], ["B", 0.9204, 0.6404, 0.8388], ["B", 0.1358, 0.6786, 0.6717], ["Ba", 0.612, 0.3084, 0.4772], ["Ba", 0.1012, 0.861, 0.5104], ["N", 0.8312, 0.8782, 0.7242], ["O", 0.1632, 0.1777, 0.9198], ["O", 0.0728, 0.8898, 0.8341], ["O", 0.8165, 0.3315, 0.5709], ["O", 0.6449, 0.1391, 0.8109], ["B", 0.3551, 0.4985, 0.7388], ["B", 0.8893, 0.8171, 0.7532], ["N", 0.63, 0.13, 0.3752], ["O", 0.0084, 0.7833, 0.7538], ["Ba", 0.1552, 0.4177, 0.8868], ["Ba", 0.9251, 0.512, 0.6109], ["B", 0.4076, 0.8566, 0.7791], ["O", 0.2159, 0.0493, 0.9676], ["O", 0.938, 0.2858, 0.864], ["O", 0.8124, 0.8012, 0.7835], ["O", 0.1226, 0.6196, 0.3721], ["B", 0.0664, 0.8178, 0.5958], ["O", 0.5814, 0.6952, 0.4402], ["O", 0.8609, 0.2888, 0.5067], ["O", 0.6228, 0.1015, 0.4423], ["O", 0.0562, 0.2031, 0.9715], ["O", 0.4977, 0.9917, 0.3994], ["O", 0.5121, 0.3082, 0.6609], ["Ba", 0.1834, 0.9286, 0.732], ["B", 0.7585, 0.9023, 0.6981], ["B", 0.4153, 0.5547, 0.8445], ["Ba", 0.47, 0.0413, 0.9241], ["O", 0.6965, 0.4288, 0.8814], ["O", 0.2649, 0.0153, 0.8875], ["B", 0.5976, 0.6513, 0.4079], ["O", 0.2922, 0.774, 0.3932], ["Ba", 0.2871, 0.7967, 0.8638], ["O", 0.3757, 0.8875, 0.9876], ["Ba", 0.6625, 0.9017, 0.4806], ["O", 0.8106, 0.2935, 0.3912], ["O", 0.2971, 0.5323, 0.8407], ["O", 0.4097, 0.9541, 0.7571], ["N", 0.2374, 0.2463, 0.4056], ["N", 0.0243, 0.0595, 0.789], ["B", 0.0514, 0.553, 0.5195], ["O", 0.0374, 0.5126, 0.55], ["O", 0.1139, 0.153, 0.8614], ["O", 0.533, 0.7232, 0.9616], ["O", 0.9647, 0.7638, 0.6002], ["O", 0.6014, 0.4944, 0.5278], ["B", 0.9824, 0.9739, 0.4439], ["O", 0.1667, 0.8686, 0.5873], ["B", 0.1546, 0.6437, 0.9495], ["O", 0.5435, 0.2258, 0.962], ["O", 0.9308, 0.0221, 0.6377], ["O", 0.5579, 0.079, 0.5911], ["B", 0.5568, 0.7081, 0.8086], ["O", 0.5256, 0.2864, 0.8401], ["Ba", 0.0904, 0.3425, 0.6988], ["O", 0.5181, 0.5635, 0.3935], ["B", 0.3094, 0.3084, 0.4281], ["O", 0.2419, 0.4719, 0.7418], ["B", 0.9847, 0.1713, 0.8687], ["O", 0.3705, 0.3794, 0.9881], ["O", 0.4779, 0.7953, 0.9042], ["B", 0.6096, 0.6517, 0.6216], ["N", 0.9405, 0.4779, 0.3979], ["O", 0.7157, 0.4994, 0.9609], ["B", 0.8408, 0.3082, 0.5389], ["B", 0.1466, 0.1422, 0.9537], ["O", 0.8977, 0.8746, 0.9857], ["O", 0.4163, 0.111, 0.6827], ["B", 0.1871, 0.1081, 0.8884], ["O", 0.7384, 0.6721, 0.5107], ["B", 0.4563, 0.3412, 0.8662], ["O", 0.1953, 0.777, 0.6761], ["Ba", 0.2601, 0.9793, 0.4244], ["O", 0.6544, 0.9753, 0.543], ["O", 0.5479, 0.7521, 0.6165], ["Ba", 0.3809, 0.9602, 0.6214], ["Ba", 0.9631, 0.8061, 0.9067], ["B", 0.6081, 0.5093, 0.8876], ["O", 0.7001, 0.685, 0.3878], ["Ba", 0.5724, 0.3323, 0.5887], ["B", 0.8347, 0.4093, 0.4078], ["N", 0.6084, 0.6056, 0.9128], ["O", 0.2043, 0.5383, 0.965], ["Ba", 0.6548, 0.4794, 0.6961], ["O", 0.5277, 0.8176, 0.7926], ["Ba", 0.7668, 0.3735, 0.8163], ["B", 0.0026, 0.0566, 0.6614], ["O", 0.8838, 0.596, 0.8049], ["O", 0.0779, 0.0923, 0.6849], ["B", 0.7218, 0.596, 0.9357]]}, "structure_after_r2scan": {"lattice_angstrom": [[10.88, 0.0, 0.0], [0.0, 10.88, 0.0], [0.0, 0.0, 37.964]], "sites_fractional": [["Si", 0.9669, 0.9678, 0.3653], ["Si", 0.2825, 0.2831, 0.3613], ["Si", 0.0128, 0.5136, 0.3579], ["Si", 0.2215, 0.7207, 0.3589], ["Si", 0.5274, 0.0224, 0.3543], ["Si", 0.7338, 0.2336, 0.3594], ["Si", 0.4862, 0.4958, 0.3558], ["Si", 0.7651, 0.7592, 0.3536], ["Si", 0.1283, 0.3732, 0.3245], ["Si", 0.3726, 0.1285, 0.3244], ["Si", 0.1174, 0.8746, 0.3263], ["Si", 0.3678, 0.6268, 0.3213], ["Si", 0.6297, 0.3784, 0.3237], ["Si", 0.8764, 0.1196, 0.3261], ["Si", 0.6246, 0.8732, 0.3205], ["Si", 0.8798, 0.6224, 0.32], ["Si", 0.0005, 0.2465, 0.2886], ["Si", 0.2462, 0.9984, 0.2888], ["Si", 0.0023, 0.7533, 0.2861], ["Si", 0.2483, 0.4966, 0.2861], ["Si", 0.5013, 0.2522, 0.2874], ["Si", 0.7528, 0.0021, 0.2866], ["Si", 0.4966, 0.7488, 0.2861], ["Si", 0.7505, 0.4993, 0.2861], ["Si", 0.125, 0.125, 0.2508], ["Si", 0.375, 0.375, 0.2508], ["Si", 0.125, 0.625, 0.2508], ["Si", 0.375, 0.875, 0.2508], ["Si", 0.625, 0.125, 0.2508], ["Si", 0.875, 0.375, 0.2508], ["Si", 0.625, 0.625, 0.2508], ["Si", 0.875, 0.875, 0.2508], ["Si", 0.0, 0.0, 0.2149], ["Si", 0.25, 0.25, 0.2149], ["Si", 0.0, 0.5, 0.2149], ["Si", 0.25, 0.75, 0.2149], ["Si", 0.5, 0.0, 0.2149], ["Si", 0.75, 0.25, 0.2149], ["Si", 0.5, 0.5, 0.2149], ["Si", 0.75, 0.75, 0.2149], ["Si", 0.125, 0.375, 0.1791], ["Si", 0.375, 0.125, 0.1791], ["Si", 0.125, 0.875, 0.1791], ["Si", 0.375, 0.625, 0.1791], ["Si", 0.625, 0.375, 0.1791], ["Si", 0.875, 0.125, 0.1791], ["Si", 0.625, 0.875, 0.1791], ["Si", 0.875, 0.625, 0.1791], ["Si", 0.0, 0.25, 0.1433], ["Si", 0.25, 0.0, 0.1433], ["Si", 0.0, 0.75, 0.1433], ["Si", 0.25, 0.5, 0.1433], ["Si", 0.5, 0.25, 0.1433], ["Si", 0.75, 0.0, 0.1433], ["Si", 0.5, 0.75, 0.1433], ["Si", 0.75, 0.5, 0.1433], ["Si", 0.125, 0.125, 0.1075], ["Si", 0.375, 0.375, 0.1075], ["Si", 0.125, 0.625, 0.1075], ["Si", 0.375, 0.875, 0.1075], ["Si", 0.625, 0.125, 0.1075], ["Si", 0.875, 0.375, 0.1075], ["Si", 0.625, 0.625, 0.1075], ["Si", 0.875, 0.875, 0.1075], ["Si", 0.9975, 0.0039, 0.0722], ["Si", 0.2497, 0.2491, 0.0721], ["Si", 0.998, 0.5045, 0.0717], ["Si", 0.2506, 0.7483, 0.0717], ["Si", 0.5045, 0.001, 0.0701], ["Si", 0.7457, 0.2484, 0.071], ["Si", 0.5005, 0.5046, 0.0704], ["Si", 0.7472, 0.7485, 0.0697], ["Si", 0.1251, 0.3788, 0.0378], ["Si", 0.3801, 0.1332, 0.0353], ["Si", 0.1238, 0.8773, 0.0382], ["Si", 0.3748, 0.6305, 0.0332], ["Si", 0.6232, 0.3763, 0.0346], ["Si", 0.8668, 0.1178, 0.035], ["Si", 0.628, 0.8759, 0.0316], ["Si", 0.874, 0.6231, 0.0331], ["Si", 0.9799, 0.2676, 0.0061], ["Si", 0.2656, 0.9873, 0.0045], ["Si", 0.9888, 0.7703, 0.0019], ["Si", 0.2646, 0.4822, 0.0008], ["Si", 0.4777, 0.2805, 0.9968], ["Si", 0.7767, 0.9726, 0.9935], ["Si", 0.4732, 0.7808, 0.9966], ["Si", 0.7731, 0.4702, 0.9984], ["N", 0.0128, 0.0142, 0.4053], ["B", 0.7163, 0.5798, 0.5135], ["B", 0.5703, 0.17, 0.8442], ["O", 0.6506, 0.6475, 0.8073], ["B", 0.593, 0.0726, 0.4075], ["O", 0.7101, 0.2924, 0.7443], ["O", 0.4592, 0.5254, 0.7221], ["O", 0.318, 0.18, 0.611], ["O", 0.8707, 0.3601, 0.706], ["O", 0.3881, 0.3898, 0.3686], ["O", 0.8214, 0.7224, 0.8442], ["O", 0.6216, 0.1866, 0.5313], ["O", 0.0034, 0.5901, 0.8538], ["Ba", 0.1222, 0.6218, 0.7896], ["B", 0.9631, 0.1402, 0.7749], ["N", 0.7225, 0.548, 0.6221], ["Ba", 0.7087, 0.9376, 0.8496], ["O", 0.3805, 0.358, 0.4517], ["Ba", 0.0106, 0.2423, 0.4349], ["Ba", 0.7475, 0.238, 0.9243], ["Ba", 0.9053, 0.6563, 0.4368], ["O", 0.3523, 0.2948, 0.8875], ["B", 0.2292, 0.2483, 0.619], ["O", 0.8053, 0.6704, 0.9317], ["O", 0.7736, 0.4575, 0.4363], ["O", 0.2878, 0.7944, 0.7877], ["O", 0.7269, 0.0228, 0.9569], ["O", 0.0725, 0.5617, 0.6678], ["B", 0.5305, 0.7181, 0.9213], ["O", 0.1427, 0.3192, 0.6284], ["B", 0.0363, 0.9604, 0.8161], ["O", 0.9249, 0.8846, 0.4559], ["O", 0.8644, 0.855, 0.3712], ["O", 0.1625, 0.6612, 0.9147], ["N", 0.9253, 0.2361, 0.7575], ["O", 0.1006, 0.6034, 0.4829], ["O", 0.8868, 0.0526, 0.8784], ["B", 0.8308, 0.2954, 0.7351], ["Ba", 0.7991, 0.9146, 0.5994], ["B", 0.6456, 0.0838, 0.5512], ["Ba", 0.6119, 0.0572, 0.7494], ["B", 0.5227, 0.2031, 0.667], ["O", 0.2878, 0.8353, 0.4747], ["Ba", 0.3487, 0.64, 0.4479], ["O", 0.4707, 0.4756, 0.8681], ["O", 0.0694, 0.7198, 0.968], ["B", 0.7755, 0.6946, 0.8057], ["O", 0.4459, 0.64, 0.8265], ["O", 0.8779, 0.363, 0.9876], ["O", 0.0757, 0.0389, 0.4652], ["O", 0.5836, 0.1168, 0.8763], ["O", 0.7373, 0.9345, 0.666], ["B", 0.9044, 0.6277, 0.8373], ["B", 0.1273, 0.6599, 0.6765], ["Ba", 0.6298, 0.3059, 0.4707], ["Ba", 0.1161, 0.8679, 0.5088], ["N", 0.8226, 0.9026, 0.7284], ["O", 0.1336, 0.1633, 0.9186], ["O", 0.0622, 0.868, 0.8345], ["O", 0.8566, 0.3285, 0.5638], ["O", 0.6305, 0.129, 0.8148], ["B", 0.3502, 0.5057, 0.7305], ["B", 0.8731, 0.8212, 0.7551], ["N", 0.6287, 0.127, 0.3738], ["O", 0.9879, 0.7753, 0.7545], ["Ba", 0.134, 0.4092, 0.8882], ["Ba", 0.965, 0.5057, 0.6045], ["B", 0.3937, 0.8542, 0.7796], ["O", 0.2087, 0.0503, 0.9677], ["O", 0.9169, 0.2678, 0.865], ["O", 0.7904, 0.7979, 0.7834], ["O", 0.116, 0.618, 0.3716], ["B", 0.1257, 0.8108, 0.5953], ["O", 0.5881, 0.694, 0.4407], ["O", 0.8858, 0.2887, 0.4988], ["O", 0.6259, 0.0909, 0.4406], ["O", 0.049, 0.2043, 0.9722], ["O", 0.5025, 0.9818, 0.3972], ["O", 0.5626, 0.3039, 0.6552], ["Ba", 0.1657, 0.9234, 0.735], ["B", 0.7858, 0.913, 0.6958], ["B", 0.395, 0.5418, 0.8438], ["Ba", 0.4438, 0.0444, 0.927], ["O", 0.6781, 0.4227, 0.8818], ["O", 0.2428, 0.0011, 0.8885], ["B", 0.6067, 0.6504, 0.4085], ["O", 0.2851, 0.7675, 0.3944], ["Ba", 0.2809, 0.7893, 0.8639], ["O", 0.3674, 0.8889, 0.9875], ["Ba", 0.6889, 0.8957, 0.4767], ["O", 0.7885, 0.2932, 0.3962], ["O", 0.2768, 0.5178, 0.8407], ["O", 0.4015, 0.9488, 0.757], ["N", 0.248, 0.2452, 0.4048], ["N", 0.0092, 0.0417, 0.7911], ["B", 0.0868, 0.5534, 0.5128], ["O", 0.0764, 0.5104, 0.5431], ["O", 0.0858, 0.1264, 0.8608], ["O", 0.5221, 0.7357, 0.9585], ["O", 0.0219, 0.7578, 0.5952], ["O", 0.6474, 0.4916, 0.5224], ["B", 0.9991, 0.9751, 0.4417], ["O", 0.2286, 0.8613, 0.5911], ["B", 0.1466, 0.6406, 0.949], ["O", 0.5355, 0.2276, 0.9615], ["O", 0.9939, 0.0275, 0.6272], ["O", 0.6136, 0.0846, 0.5875], ["B", 0.5384, 0.7013, 0.8093], ["O", 0.5069, 0.2825, 0.8407], ["Ba", 0.0923, 0.3327, 0.6995], ["O", 0.5268, 0.5634, 0.3933], ["B", 0.3195, 0.3052, 0.4279], ["O", 0.239, 0.4829, 0.7384], ["B", 0.9573, 0.1502, 0.8681], ["O", 0.365, 0.3795, 0.9877], ["O", 0.4884, 0.8045, 0.899], ["B", 0.6625, 0.6515, 0.6159], ["N", 0.9406, 0.4614, 0.3935], ["O", 0.7092, 0.5003, 0.9604], ["B", 0.8719, 0.3064, 0.5313], ["B", 0.1319, 0.1374, 0.9538], ["O", 0.8932, 0.8737, 0.9854], ["O", 0.4849, 0.1024, 0.6792], ["B", 0.1606, 0.0905, 0.8882], ["O", 0.7858, 0.6677, 0.5049], ["B", 0.4378, 0.336, 0.8673], ["O", 0.1843, 0.7561, 0.6845], ["Ba", 0.2711, 0.9792, 0.4227], ["O", 0.7052, 0.9808, 0.5388], ["O", 0.6078, 0.7555, 0.6103], ["Ba", 0.4449, 0.9614, 0.6177], ["Ba", 0.9573, 0.8045, 0.9055], ["B", 0.5922, 0.506, 0.8878], ["O", 0.7072, 0.6887, 0.3882], ["Ba", 0.6154, 0.337, 0.5837], ["B", 0.8293, 0.4137, 0.4072], ["N", 0.5975, 0.605, 0.912], ["O", 0.1963, 0.5366, 0.9651], ["Ba", 0.6745, 0.4794, 0.6923], ["O", 0.5106, 0.8168, 0.7965], ["Ba", 0.7573, 0.3586, 0.8183], ["B", 0.0515, 0.0576, 0.6543], ["O", 0.8647, 0.5891, 0.8031], ["O", 0.1098, 0.0897, 0.6818], ["B", 0.7118, 0.5953, 0.9348]]}, "definitions": "The barrier for holes is the channel's valence edge less the insulator's, and that for electrons is the insulator's conduction edge less the channel's. By our own rule, the glass's valence edge passes over one filled level for every 20 anions, which in oxides usually puts it 0.2 to 0.7 eV under the highest, and with nitrogen can put it further. Its conduction edge passes over up to as many empty levels that are spread over fewer than ten atoms.", "run_times": ["r²SCAN and HSE06 on the channel's crystal in our DFT code (8 atoms): 26 s on 16 vCPUs (Intel Xeon).", "melt, quench and vibrations of the glass with PET-MAD, 6 runs (112 atoms): 2,874 to 3,070 s each on 4 vCPUs (AMD EPYC).", "r²SCAN relaxation of the glass in our DFT code, 6 runs (112 atoms): 888 to 1,437 s each on 16 vCPUs (Intel Xeon).", "levels of the glass in our DFT code, once with HSE06 and twice with dielectric-dependent PBE0, 6 runs (112 atoms): 399 to 1,462 s each on 16 vCPUs (Intel Xeon).", "melt and quench of the insulator on the channel with PET-MAD, 10 runs (233 atoms): 581 to 1,545 s each on 16 vCPUs (AMD EPYC, Intel Xeon).", "r²SCAN relaxation of the stack in our DFT code, 10 runs (233 atoms): 150 to 557 s each on 16 vCPUs (AMD EPYC, Intel Xeon)."]}